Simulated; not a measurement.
{"formula": "CeMnSi", "space_group": "P4/nmm", "property": "plasma frequency and Fermi velocity", "method": {"name": "r²SCAN", "program": "The DFT code and BoltzTraP2 26.3.1", "known_error": "In our tests on 28 metals, its plasma frequencies missed the measured ones by 13% in the median and were mostly too high, most of all in the magnets Fe and FeSn, at 1.7 and 2.6 times the measured."}, "notes": ["BoltzTraP2 interpolated the bands from 399 irreducible k-points. The sums over the Fermi surface are at 300 K, without spin–orbit coupling, averaged over magnetic domains. The plasma frequency is Drude's, unscreened. All electrons are taken to have one mean free path λ, which isn't calculated. Correlations that make electrons heavier are left out.", "These are the figures of the magnetic order that is given, and can change much with that order.", "Where Ce's 4f states lie at the Fermi level, their correlation can make the real velocity and plasma frequency far lower.", "The remaining notes are on the crystal's structure and ground state.", "r²SCAN leaves the 4f electron of trivalent Ce at the Fermi level, which can make an insulator a metal. A partly filled 4f shell has several states in r²SCAN, and a calculation can end in one that is up to 0.1 eV per atom above the lowest.", "r²SCAN can give a metal moments that are too large, or that the real one lacks, and can choose the wrong order.", "r²SCAN's large moments on Mn made several metals' volumes over 5% too large in our tests."], "caution": "The crystal's structure or ground state is in some doubt; see the notes after the results.", "structure": {"origin_choice": 2, "cell": {"a": 4.144, "c": 7.336}, "sites": [["Ce", "2c", 0.25, 0.25, 0.3386], ["Mn", "2a", 0.75, 0.25, 0], ["Si", "2c", 0.25, 0.25, 0.7962]], "relaxed_in": "r²SCAN", "starting_structure": "a calculated one from the Materials Project"}, "values": {"plasma_frequency_eV": 1.45, "rms_fermi_velocity_1e5_m_per_s": 2.34, "resistivity_times_mean_free_path_1e-16_ohm_m2": 57.9, "lowest_plasma_frequency_eV": 1.09, "highest_plasma_frequency_eV": 1.6, "resistivity_times_mean_free_path_along_best_axis_1e-16_ohm_m2": 48.4, "resistivity_times_mean_free_path_along_worst_axis_1e-16_ohm_m2": 95.3}, "ground_state": {"method": "r²SCAN", "program": "dft", "energy_above_hull_meV_per_atom": 0, "magnetic_order": "antiferromagnetic"}, "notes_on_the_results": {"notes": ["The plasma frequency is 1.60 eV in the ab plane and 1.09 along c, with a root mean square of 1.45. On their own k-mesh, these sums have 0.31 states per eV and atom at the Fermi level.", "The resistivity times λ is 48.4 × 10⁻¹⁶ Ω m² in the ab plane and 95.3 along c, with a harmonic mean of 57.9.", "The remaining notes are on the crystal's structure and ground state.", "Learned potentials relaxed some other structures of this formula and put them higher, and DFT didn't calculate them, so one may still be lower.", "In its magnetic order, a distortion strains the crystal by up to 0.8% and shifts atoms by up to 0.03 Å, which is averaged out in the structure that is given."]}, "run_times": {"this_property": ["r²SCAN single point with band energies, 5 runs (12 atoms, 360 k-points, spin-polarised): from 33 s (bands at 74 k-points) to 88 s (bands at 399 k-points) on 16 vCPUs (AMD EPYC), summing to 5.3 min.", "BoltzTraP2, band interpolation and Boltzmann transport, 3 runs (12 atoms, 24 bands): from 4 s (74 irreducible k-points) to 4 s (399 irreducible k-points) on 4 vCPUs, summing to 12 s.", "Together these used 86 vCPU-minutes."]}}